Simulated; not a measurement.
{"formula": "CaIr3P2", "space_group": "C2/m", "property": "optical response and colour of a metal", "method": {"name": "r²SCAN", "program": "dft", "known_error": "In our tests on 21 metals, its reflectance near 633 nm missed the measured one by 4 percentage points in the median, but by 19 to 28 in copper, TiN and AuAl₂, and in an earlier test by 38 in VN."}, "notes": ["The spectrum is that of independent particles, without local fields or spin–orbit coupling. The free electrons' damping isn't calculated, but taken as 0.1 eV. The transitions between bands are smeared by 0.1 eV, and their lifetimes, which would smooth peaks and dips, are left out.", "A reflectance is a flat surface's at normal incidence, and the colour is that of its mirror reflection in daylight. They and ε are means over polarisations. The film is free-standing and has that mean ε, and the sunlight is AM1.5G. The sphere is far smaller than the wavelength, and a value for a range is a mean over photon energy.", "The lowest plasmon is taken as the first energy at which ε₁ rises through zero with an ε₂ under 2, or under 5 if that zero is sharp. The strongest peak of energy loss can lie far higher. Over 8 eV ε₁ often grazes zero, so the plasmon can be many eV wide, and another zero could have counted. Its energy hasn't been tested against measurement."], "structure": {"cell": {"a": 15.644, "b": 3.884, "c": 9.717, "beta": 107.16}, "sites": [["Ca", "2a", 0, 0, 0], ["Ca", "4i", 0.1563, 0, 0.6931], ["Ir", "2d", 0, 0.5, 0.5], ["Ir", "4i", 0.0355, 0, 0.314], ["Ir", "4i", 0.222, 0, 0.3988], ["Ir", "4i", 0.3221, 0, 0.049], ["Ir", "4i", 0.3674, 0, 0.7899], ["P", "4i", 0.2, 0, 0.138], ["P", "4i", 0.3635, 0, 0.5495], ["P", "4i", 0.4581, 0, 0.2206]], "relaxed_in": "r²SCAN", "starting_structure": "a calculated one from the Alexandria database"}, "values": {"unscreened_plasma_energy_of_free_electrons_eV": 2.68, "least_unscreened_plasma_energy_over_polarisations_eV": 1.5, "polarisation_of_plasmon_and_onset": "in the direction in which the crystal conducts best", "lowest_plasmon_eV": 20.69, "interband_onset_eV": null, "reflectance_percent": {"450 nm": 46, "550 nm": 46, "633 nm": 48, "650 nm": 49}, "permittivity_at_633_nm": {"ε1": 7.9, "ε2": 19}, "interband_ε2": {"0.5 eV": 26, "0.75 eV": 23, "1 eV": 20, "1.25 eV": 22, "1.5 eV": 21, "2 eV": 18, "3 eV": 15, "5 eV": 8.9}, "colour_CIELAB": {"L*": 74, "a*": 0, "b*": 0, "C*": 0}, "sunlight_absorbed_by_an_opaque_piece_percent": 51, "daylight_through_a_10_nm_film_percent": 25, "width_of_hyperbolic_range_eV": 0.0, "absorption_of_a_small_sphere_in_water_um2_per_um3": {"400 to 700 nm": 12, "700 to 1350 nm": 4.5}, "mean_interband_ε2_from_800_to_2500_nm": 22}, "ground_state": {"method": "r²SCAN", "program": "dft", "energy_above_hull_meV_per_atom": 46, "magnetic_order": "none"}, "notes_on_the_results": {"notes": ["The free electrons' plasma energy is 2.68 eV (3.2 along b, 3.0 at 5° from a and 1.5 nearly perpendicular to the ab plane). The plasmon is given for light polarised in the direction in which the crystal conducts best. That polarisation's ε₁ first rises through zero at 0.62 eV, but with an ε₂ of 22 that is too damped to count as a plasmon. The lowest zero that is sharp, or has little loss, is the plasmon at 20.69 eV.", "For light polarised in the direction in which the crystal conducts best, the ε₂ of the transitions between bands is already over 1 at 0.3 eV, the lowest energy that is looked at, so no onset is given. A clear window, in which it stays under 1 just above the plasmon, is looked for only where the plasmon lies under 5 eV.", "At 633 nm, depending on the polarisation, the reflectance runs from 45 to 52%, a contrast of 6 points by the unrounded values.", "The absorption of a small sphere of it in water has no strong, clear peak between 0.5 and 5 eV, but rises to 44 μm² per μm³ by 5 eV. The sphere's plasmon needs ε₁ near −3.5 and a small ε₂.", "From 0.3 eV, the lowest energy that is looked at, to 0.63 eV, ε₁ is negative for one polarisation and positive for another. But to count as hyperbolic it has to be larger in size than ε₂ in both, and no such range is 0.05 eV wide. Within that stretch it comes nearest at 0.49 eV, where ε is −17 + 28i along b and 18 + 31i along c."]}, "run_times": {"this_property": ["r²SCAN single point with independent-particle optics (18 atoms, 240 k-points, 254 bands, k·p interpolation between the k-points): 76 s on 16 vCPUs (AMD EPYC)."]}}